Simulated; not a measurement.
{"material": "amorphous Zn₀.₉Al₀.₁O₀.₇₆N₀.₁₉ on Si", "family": "amorphous insulators on silicon, germanium and other cubic channels", "design": {"channel": "Si", "host": "Zn", "guest": "Al", "share": 0.1, "nitrogen": 0.2}, "what": "one cell of amorphous Zn₀.₉Al₀.₁O₀.₇₆N₀.₁₉", "formula": "Al7Zn63N13O54", "method": "Quenched from the melt with the learned potential PET-MAD, which also gave the vibrations, and relaxed with its cell in r²SCAN (our DFT code). The gap with vibrations is from one snapshot, so its difference from the gap at rest is noisy. A gap is at Γ. It passes over one filled level for every 20 anions, and up to as many empty ones that are spread over fewer than ten atoms. The optical permittivity is from r²SCAN in VASP.", "check_against_measurements": {"summary": "This method failed its check, against internal photoemission from one group on 12 channels and photoemission from seven groups on silicon. Between channels, a change in the insulator's conduction edge over the channel's valence edge was 0.68 eV off (root mean square), where 0.5 was allowed and predicting no change gives 0.70. A change of insulator was 0.69 eV off for electrons, against 0.64, and 0.87 for holes, against 0.92. Without silica, both were about twice as far off as predicting no change. Against internal photoemission, the conduction edges of insulators other than silica lay 0.5 eV too low on silicon, on average, and 0.5 eV too high on germanium. Barriers for holes were 0.7 eV too high on average, and Al₂O₃'s and HfO₂'s on silicon 0.9 to 2.3 eV too high. Nine of the alloy channels weren't compared, SiGe among them. The channel's gap, which the barrier for electrons subtracts, is unchecked, as are the density, the permittivity and the bonds.", "properties": {}}, "caveats": ["By our own rule, a cell is partly crystallised if its cations' strongest Bragg peak is over half a perfect crystal's. Glassy ones have 0.15 to 0.4 of it, and some lie between.", "The hybrid's gaps of these glasses can miss those of real films by about 2 eV either way. Silica's is 9.9 eV against a measured 8.9 (Afanas'ev and Stesmans, 2000)."], "quench_ps": 15.6, "partly_crystallised": false, "density_g_cm3": 4.741, "optical_permittivity_zz": 4.138, "gap_ev": {"r2scan": 1.175, "hse06": 2.184, "dielectric_dependent_pbe0": 2.833, "dielectric_dependent_pbe0_with_vibrations": 2.586}, "cations": {"Al": {"anions_around": 4.0, "median_bond_angstrom": 1.769}, "Zn": {"anions_around": 3.508, "median_bond_angstrom": 1.961}}, "largest_force_left_ev_angstrom": 0.06, "structure_from_learned_potential": {"lattice_angstrom": [[12.358, 0.0, 0.0], [0.0, 12.358, 0.0], [0.0, 0.0, 12.358]], "sites_fractional": [["O", 0.6512, 0.4894, 0.856], ["Zn", 0.9064, 0.2946, 0.2838], ["O", 0.8954, 0.2148, 0.1561], ["O", 0.3202, 0.136, 0.5435], ["Zn", 0.2344, 0.3379, 0.8391], ["O", 0.5859, 0.4763, 0.5957], ["Zn", 0.4321, 0.6299, 0.0945], ["Zn", 0.5797, 0.0084, 0.7661], ["Zn", 0.213, 0.4125, 0.4521], ["O", 0.1244, 0.899, 0.0587], ["Zn", 0.6567, 0.6501, 0.4132], ["N", 0.837, 0.4036, 0.9621], ["O", 0.867, 0.0173, 0.5192], ["O", 0.0247, 0.5881, 0.9489], ["Zn", 0.1855, 0.1263, 0.2926], ["O", 0.8733, 0.8382, 0.3844], ["Zn", 0.5409, 0.4655, 0.2143], ["Zn", 0.2425, 0.6214, 0.2611], ["Zn", 0.1476, 0.7081, 0.4662], ["O", 0.7442, 0.6891, 0.9239], ["Al", 0.6406, 0.9004, 0.206], ["O", 0.2444, 0.9843, 0.734], ["Al", 0.5891, 0.1842, 0.5595], ["Zn", 0.6863, 0.4454, 0.0126], ["Zn", 0.8113, 0.1601, 0.4978], ["O", 0.704, 0.7748, 0.2014], ["Zn", 0.4758, 0.8493, 0.0122], ["O", 0.5396, 0.7013, 0.0098], ["Zn", 0.8994, 0.6584, 0.9008], ["O", 0.5324, 0.3746, 0.3396], ["O", 0.2078, 0.6554, 0.1137], ["N", 0.1074, 0.4373, 0.0958], ["Zn", 0.056, 0.2535, 0.4776], ["Zn", 0.0528, 0.6017, 0.1074], ["O", 0.4287, 0.5805, 0.239], ["Zn", 0.493, 0.2298, 0.3058], ["Zn", 0.2823, 0.8748, 0.4075], ["Zn", 0.0163, 0.4991, 0.4015], ["Zn", 0.8427, 0.7416, 0.2584], ["Zn", 0.982, 0.5142, 0.6266], ["Zn", 0.3881, 0.0093, 0.6454], ["Zn", 0.238, 0.8064, 0.1014], ["O", 0.6864, 0.5375, 0.1505], ["Zn", 0.0034, 0.1017, 0.1668], ["Zn", 0.0045, 0.9304, 0.8633], ["Zn", 0.4211, 0.9922, 0.206], ["O", 0.1664, 0.5047, 0.3352], ["Zn", 0.4465, 0.2195, 0.7901], ["O", 0.056, 0.0589, 0.9226], ["O", 0.9304, 0.4476, 0.2837], ["N", 0.45, 0.1481, 0.1768], ["Zn", 0.9425, 0.7685, 0.6864], ["O", 0.3873, 0.8608, 0.8812], ["O", 0.9537, 0.7098, 0.1596], ["O", 0.1537, 0.2718, 0.3435], ["Zn", 0.9662, 0.0443, 0.6421], ["O", 0.148, 0.8687, 0.5147], ["Zn", 0.4139, 0.6617, 0.3736], ["Zn", 0.6249, 0.0308, 0.3801], ["Zn", 0.5293, 0.8443, 0.4538], ["Zn", 0.7639, 0.8368, 0.8867], ["Zn", 0.1952, 0.1183, 0.6624], ["O", 0.4056, 0.9353, 0.5098], ["Zn", 0.6702, 0.0265, 0.9723], ["O", 0.0806, 0.3042, 0.9023], ["O", 0.6639, 0.9152, 0.4821], ["O", 0.3014, 0.0253, 0.338], ["O", 0.8266, 0.7834, 0.5878], ["Zn", 0.1637, 0.8583, 0.6745], ["O", 0.0828, 0.1159, 0.5569], ["Zn", 0.8008, 0.4501, 0.8172], ["O", 0.6522, 0.0958, 0.6516], ["Zn", 0.5877, 0.6369, 0.8683], ["Zn", 0.006, 0.1863, 0.85], ["O", 0.5314, 0.9139, 0.2994], ["N", 0.4347, 0.3649, 0.8265], ["N", 0.907, 0.1559, 0.7366], ["Zn", 0.9745, 0.844, 0.0785], ["O", 0.2865, 0.0519, 0.9674], ["Al", 0.3487, 0.2672, 0.5988], ["O", 0.373, 0.8648, 0.1311], ["Zn", 0.0755, 0.9916, 0.457], ["O", 0.9089, 0.9775, 0.137], ["O", 0.9123, 0.2445, 0.4241], ["N", 0.5282, 0.687, 0.4733], ["O", 0.01, 0.9069, 0.7095], ["O", 0.7326, 0.0013, 0.2675], ["N", 0.7019, 0.1598, 0.0379], ["Zn", 0.5491, 0.4314, 0.7467], ["O", 0.2177, 0.4977, 0.8459], ["Zn", 0.9897, 0.4275, 0.9819], ["O", 0.7926, 0.6193, 0.3682], ["Zn", 0.5126, 0.6305, 0.6158], ["N", 0.4418, 0.0671, 0.7806], ["Zn", 0.3724, 0.521, 0.8254], ["Zn", 0.8076, 0.2653, 0.0129], ["Zn", 0.7254, 0.4067, 0.5821], ["O", 0.7012, 0.2654, 0.5231], ["O", 0.1509, 0.1353, 0.1222], ["O", 0.9778, 0.6317, 0.7392], ["Al", 0.3931, 0.0658, 0.4423], ["O", 0.5975, 0.933, 0.0742], ["O", 0.2072, 0.7344, 0.7542], ["O", 0.0432, 0.0403, 0.3162], ["O", 0.4896, 0.2638, 0.6227], ["O", 0.5589, 0.3702, 0.083], ["Zn", 0.3492, 0.1677, 0.063], ["Zn", 0.889, 0.2927, 0.6853], ["O", 0.0688, 0.4085, 0.5279], ["Al", 0.3363, 0.989, 0.851], ["O", 0.2961, 0.2938, 0.9935], ["Zn", 0.1287, 0.3847, 0.2374], ["O", 0.9206, 0.8208, 0.926], ["Al", 0.1567, 0.0306, 0.0187], ["Zn", 0.9014, 0.9616, 0.2954], ["Zn", 0.1205, 0.6179, 0.8169], ["N", 0.5235, 0.1346, 0.4313], ["N", 0.7089, 0.9651, 0.8359], ["N", 0.271, 0.724, 0.3773], ["Zn", 0.3575, 0.7384, 0.7908], ["Zn", 0.4382, 0.3793, 0.9829], ["Zn", 0.2268, 0.5058, 0.0161], ["N", 0.468, 0.6335, 0.7611], ["Zn", 0.8864, 0.6958, 0.4723], ["N", 0.8501, 0.4347, 0.6691], ["Zn", 0.7849, 0.0882, 0.1475], ["Zn", 0.147, 0.2864, 0.0481], ["Zn", 0.7759, 0.0783, 0.7523], ["O", 0.3437, 0.3809, 0.5161], ["Al", 0.7989, 0.8932, 0.5007], ["Zn", 0.6818, 0.684, 0.0775], ["O", 0.2556, 0.2543, 0.7069], ["Zn", 0.4975, 0.4059, 0.4848], ["Zn", 0.5715, 0.2086, 0.0997], ["Zn", 0.8063, 0.5178, 0.2392], ["O", 0.02, 0.6269, 0.4983], ["O", 0.3779, 0.5283, 0.9941]]}, "structure_after_r2scan": {"lattice_angstrom": [[12.529, 0.013, 0.089], [0.013, 12.314, 0.056], [0.089, 0.056, 12.155]], "sites_fractional": [["O", 0.6524, 0.4894, 0.8552], ["Zn", 0.9064, 0.293, 0.2873], ["O", 0.8927, 0.2138, 0.158], ["O", 0.3216, 0.1373, 0.5406], ["Zn", 0.2296, 0.3389, 0.8376], ["O", 0.5886, 0.4791, 0.5923], ["Zn", 0.4295, 0.6325, 0.0938], ["Zn", 0.5794, 0.0094, 0.7653], ["Zn", 0.2116, 0.4259, 0.4633], ["O", 0.1257, 0.8987, 0.0554], ["Zn", 0.6547, 0.6488, 0.4108], ["N", 0.8384, 0.409, 0.9638], ["O", 0.8617, 0.0179, 0.5258], ["O", 0.0243, 0.5897, 0.9532], ["Zn", 0.1856, 0.1227, 0.2912], ["O", 0.8695, 0.8377, 0.389], ["Zn", 0.5361, 0.4654, 0.2131], ["Zn", 0.2426, 0.6211, 0.2592], ["Zn", 0.143, 0.7075, 0.4642], ["O", 0.7473, 0.6862, 0.9248], ["Al", 0.6432, 0.8986, 0.2045], ["O", 0.2482, 0.9833, 0.7348], ["Al", 0.5882, 0.1875, 0.5541], ["Zn", 0.6853, 0.4441, 0.0132], ["Zn", 0.8082, 0.1614, 0.4988], ["O", 0.7064, 0.7726, 0.202], ["Zn", 0.4804, 0.8483, 0.0102], ["O", 0.542, 0.6994, 0.0101], ["Zn", 0.9004, 0.6585, 0.9042], ["O", 0.5311, 0.3726, 0.3393], ["O", 0.2085, 0.6559, 0.11], ["N", 0.1079, 0.438, 0.0988], ["Zn", 0.0587, 0.254, 0.4799], ["Zn", 0.0544, 0.6004, 0.1132], ["O", 0.424, 0.578, 0.2396], ["Zn", 0.4942, 0.2284, 0.3021], ["Zn", 0.282, 0.8727, 0.4071], ["Zn", 0.0136, 0.4984, 0.4002], ["Zn", 0.8424, 0.7396, 0.261], ["Zn", 0.9801, 0.517, 0.6272], ["Zn", 0.3908, 0.009, 0.6446], ["Zn", 0.241, 0.8081, 0.0965], ["O", 0.684, 0.5347, 0.1541], ["Zn", 0.0024, 0.104, 0.1683], ["Zn", 0.0036, 0.9334, 0.867], ["Zn", 0.4235, 0.9875, 0.2026], ["O", 0.1638, 0.5053, 0.3367], ["Zn", 0.4452, 0.2202, 0.7899], ["O", 0.0586, 0.0627, 0.9198], ["O", 0.9257, 0.4472, 0.2856], ["N", 0.4511, 0.144, 0.1734], ["Zn", 0.9436, 0.7714, 0.6901], ["O", 0.3877, 0.8595, 0.883], ["O", 0.9601, 0.7113, 0.168], ["O", 0.1538, 0.2668, 0.3443], ["Zn", 0.9664, 0.0459, 0.6435], ["O", 0.1486, 0.8672, 0.5148], ["Zn", 0.4112, 0.6618, 0.3752], ["Zn", 0.6259, 0.0284, 0.38], ["Zn", 0.5292, 0.8446, 0.4541], ["Zn", 0.7632, 0.8343, 0.8849], ["Zn", 0.1981, 0.117, 0.6625], ["O", 0.4035, 0.9334, 0.5081], ["Zn", 0.6747, 0.0266, 0.9659], ["O", 0.0787, 0.3075, 0.9025], ["O", 0.6625, 0.9133, 0.4864], ["O", 0.3011, 0.0228, 0.335], ["O", 0.8245, 0.7832, 0.5968], ["Zn", 0.1652, 0.8589, 0.677], ["O", 0.0852, 0.1143, 0.5592], ["Zn", 0.802, 0.4543, 0.8157], ["O", 0.6507, 0.1046, 0.6521], ["Zn", 0.587, 0.6349, 0.8675], ["Zn", 0.0021, 0.1913, 0.8501], ["O", 0.5337, 0.9123, 0.2977], ["N", 0.4388, 0.366, 0.8238], ["N", 0.9048, 0.1591, 0.7368], ["Zn", 0.9779, 0.8427, 0.08], ["O", 0.2868, 0.0511, 0.9696], ["Al", 0.3483, 0.269, 0.5958], ["O", 0.3765, 0.8566, 0.1324], ["Zn", 0.0782, 0.9906, 0.4585], ["O", 0.9118, 0.9781, 0.1368], ["O", 0.9151, 0.2459, 0.4319], ["N", 0.5269, 0.6871, 0.4701], ["O", 0.0134, 0.9081, 0.7106], ["O", 0.7333, 0.9986, 0.2655], ["N", 0.7053, 0.1597, 0.0335], ["Zn", 0.5538, 0.4308, 0.7444], ["O", 0.2197, 0.4986, 0.8449], ["Zn", 0.9901, 0.429, 0.9856], ["O", 0.7909, 0.6171, 0.3723], ["Zn", 0.5121, 0.6322, 0.6149], ["N", 0.4425, 0.0677, 0.7806], ["Zn", 0.3736, 0.519, 0.8235], ["Zn", 0.8074, 0.2685, 0.0103], ["Zn", 0.726, 0.4085, 0.5748], ["O", 0.6983, 0.2687, 0.5117], ["O", 0.1485, 0.1355, 0.1223], ["O", 0.9796, 0.6324, 0.7412], ["Al", 0.3925, 0.0642, 0.4385], ["O", 0.6007, 0.9308, 0.0705], ["O", 0.2081, 0.7346, 0.7582], ["O", 0.0419, 0.0368, 0.3167], ["O", 0.4879, 0.2684, 0.6139], ["O", 0.558, 0.368, 0.0826], ["Zn", 0.3512, 0.1693, 0.0611], ["Zn", 0.8885, 0.2961, 0.6802], ["O", 0.0684, 0.4098, 0.5312], ["Al", 0.3378, 0.9882, 0.8523], ["O", 0.2947, 0.2939, 0.9916], ["Zn", 0.1326, 0.3813, 0.2405], ["O", 0.9185, 0.8224, 0.9269], ["Al", 0.1565, 0.0325, 0.0172], ["Zn", 0.9012, 0.9596, 0.297], ["Zn", 0.1201, 0.6182, 0.8197], ["N", 0.523, 0.1308, 0.429], ["N", 0.7093, 0.9618, 0.8273], ["N", 0.2691, 0.7214, 0.3785], ["Zn", 0.3559, 0.7368, 0.7924], ["Zn", 0.4385, 0.3786, 0.9829], ["Zn", 0.2274, 0.5079, 0.0169], ["N", 0.4682, 0.6346, 0.762], ["Zn", 0.881, 0.6945, 0.4784], ["N", 0.8473, 0.4386, 0.6634], ["Zn", 0.7875, 0.0859, 0.1435], ["Zn", 0.1475, 0.2873, 0.048], ["Zn", 0.775, 0.0803, 0.7466], ["O", 0.3416, 0.388, 0.5177], ["Al", 0.7957, 0.8932, 0.5073], ["Zn", 0.6812, 0.6812, 0.0784], ["O", 0.2578, 0.2533, 0.7077], ["Zn", 0.4974, 0.4042, 0.4874], ["Zn", 0.5732, 0.2039, 0.0952], ["Zn", 0.8017, 0.5137, 0.2422], ["O", 0.016, 0.6281, 0.496], ["O", 0.3775, 0.5274, 0.9956]]}, "run_times": ["r²SCAN and HSE06 on the channel's crystal in our DFT code (8 atoms): 26 s on 16 vCPUs (Intel Xeon).", "melt, quench and vibrations of the glass with PET-MAD, 6 runs (137 atoms): 1,464 to 2,942 s each on 4 vCPUs (AMD EPYC, Intel Xeon).", "r²SCAN relaxation of the glass in our DFT code, 6 runs (137 atoms): 277 to 1,744 s each on 16 vCPUs (Intel Xeon).", "levels of the glass in our DFT code, once with HSE06 and twice with dielectric-dependent PBE0, 6 runs (137 atoms): 796 to 1,626 s each on 16 vCPUs (Intel Xeon).", "melt and quench of the insulator on the channel with PET-MAD, 10 runs (259 atoms): 1,018 to 1,546 s each on 16 vCPUs (AMD EPYC, Intel Xeon).", "r²SCAN relaxation of the stack in our DFT code, 10 runs (259 atoms): 207 to 738 s each on 16 vCPUs (AMD EPYC, Intel Xeon)."]}